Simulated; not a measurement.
{"formula": "CaInSn4", "space_group": "Cmmm", "property": "Bader charges", "method": {"name": "r²SCAN, with Bader's analysis of the density", "program": "our DFT code", "known_error": "In our tests on over 100 crystals, our DFT code's and VASP's mean charges of an element differed by 0.01 e in the median, and by about 0.3 e at most, in perchlorates, where our DFT code's match a calculation with all the electrons."}, "notes": ["Sites are numbered by element in the order of the structure's list, and are given only where an element's atoms differ by 0.05 e or more.", "A Bader charge is not an oxidation state: in a salt it's usually smaller, and in an alloy it also counts how the atoms share the space.", "Our own script averages the atoms' charges, and gives any maximum of the density on a bond between two like atoms of a non-metal or metalloid to those atoms.", "Electrons between the atoms, as in an electride, count as an atom's unless the density has a maximum there.", "The values leave out spin–orbit coupling.", "The remaining notes are on the crystal's structure and ground state.", "r²SCAN puts grey tin, the reference for Sn, about 0.1 eV per atom too far below white tin, the metal (against the real difference in Mehl et al., arXiv:2010.07168). So a metal's formation energy can be about 0.1 eV too high for each Sn atom, as our fit to measured intermetallics also finds, with a wide scatter. That changes its energy above the hull only where elemental Sn is a competing phase."], "values": {"mean_charges_e": {"Ca": 1.36, "In": -0.07, "Sn": -0.32}, "charges_of_unlike_sites_e": {"Sn1": -0.28, "Sn2": -0.36}, "mean_basin_volumes_Å3": {"Ca": 15.5, "In": 28.9, "Sn": 29.9}}, "structure": {"cell": {"a": 5.033, "b": 12.241, "c": 5.325}, "sites": [["Ca", "2a", 0, 0, 0], ["In", "2c", 0.5, 0, 0.5], ["Sn", "4i", 0, 0.3175, 0], ["Sn", "4j", 0, 0.1735, 0.5]], "relaxed_in": "r²SCAN", "starting_structure": "a calculated one from the Alexandria database"}, "ground_state": {"method": "r²SCAN", "program": "our DFT code", "energy_above_hull_meV_per_atom": 172, "magnetic_order": "none"}, "run_times": {"this_property": ["Our DFT code, r²SCAN single point with Bader charges (6 atoms, 560 k-points): 15 s on 4 vCPUs (AMD EPYC)."]}}